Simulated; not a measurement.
{"formula": "TlInAs2O7", "space_group": "P-1", "property": "electric field gradients and quadrupole couplings", "method": {"name": "r²SCAN", "program": "dft", "known_error": "In our tests on 74 crystals, 83 quadrupole couplings of various elements lay typically 10% from the measured ones, and within 25% four times in five, though small ones can be far off."}, "notes": ["The gradients are for atoms at rest. Vzz is the tensor's principal value of largest size. A coupling is the size of eQVzz/h, for the isotope's tabulated quadrupole moment Q (Stone, IAEA, INDC(NDS)-0833, 2021). A site's number counts its element's sites in the structure's order.", "Spin–orbit coupling is left out, which can move the gradients at and beside Tl and In. In our tests it moved some heavy elements' by next to nothing, and Bi's in Bi₂Se₃ by over half.", "We haven't compared a gradient at Tl1 and Tl2 with measurement, so the known error doesn't cover it.", "The remaining notes are on the crystal's structure and ground state.", "The gap in r²SCAN is typically 20 to 30% too narrow, by our tests."], "caution": "Some of these results are doubtful; see the notes after them.", "values": {"sites": {"Tl1": {"Vzz_1e21_V_per_m2": 3.65, "asymmetry": 0.28}, "Tl2": {"Vzz_1e21_V_per_m2": -5.9, "asymmetry": 0.77}, "In1": {"Vzz_1e21_V_per_m2": 3.21, "asymmetry": 0.93, "isotope": "115In", "quadrupole_coupling_size_MHz": 59.9, "highest_NQR_line_MHz": 9.26}, "In2": {"Vzz_1e21_V_per_m2": -5.6, "asymmetry": 0.69, "isotope": "115In", "quadrupole_coupling_size_MHz": 105, "highest_NQR_line_MHz": 16.7}, "As1": {"Vzz_1e21_V_per_m2": 10.2, "asymmetry": 0.3, "Vzz_axis": "towards a neighbouring O", "isotope": "75As", "quadrupole_coupling_size_MHz": 76.7, "highest_NQR_line_MHz": 38.9}, "As2": {"Vzz_1e21_V_per_m2": 11.0, "asymmetry": 0.28, "Vzz_axis": "towards a neighbouring O", "isotope": "75As", "quadrupole_coupling_size_MHz": 82.9, "highest_NQR_line_MHz": 42.0}, "As3": {"Vzz_1e21_V_per_m2": 11.3, "asymmetry": 0.06, "Vzz_axis": "towards a neighbouring O", "isotope": "75As", "quadrupole_coupling_size_MHz": 85.1, "highest_NQR_line_MHz": 42.6}, "As4": {"Vzz_1e21_V_per_m2": 11.9, "asymmetry": 0.09, "Vzz_axis": "towards a neighbouring O", "isotope": "75As", "quadrupole_coupling_size_MHz": 89.9, "highest_NQR_line_MHz": 45.0}, "O1": {"Vzz_1e21_V_per_m2": 13.0, "asymmetry": 0.33, "isotope": "17O", "quadrupole_coupling_size_MHz": 8.06, "highest_NQR_line_MHz": 2.37}, "O2": {"Vzz_1e21_V_per_m2": 13.3, "asymmetry": 0.41, "isotope": "17O", "quadrupole_coupling_size_MHz": 8.22, "highest_NQR_line_MHz": 2.39}, "O3": {"Vzz_1e21_V_per_m2": 13.0, "asymmetry": 0.34, "isotope": "17O", "quadrupole_coupling_size_MHz": 8.05, "highest_NQR_line_MHz": 2.36}, "O4": {"Vzz_1e21_V_per_m2": 13.5, "asymmetry": 0.37, "isotope": "17O", "quadrupole_coupling_size_MHz": 8.36, "highest_NQR_line_MHz": 2.45}, "O5": {"Vzz_1e21_V_per_m2": 15.0, "asymmetry": 0.38, "isotope": "17O", "quadrupole_coupling_size_MHz": 9.29, "highest_NQR_line_MHz": 2.72}, "O6": {"Vzz_1e21_V_per_m2": 13.9, "asymmetry": 0.46, "isotope": "17O", "quadrupole_coupling_size_MHz": 8.58, "highest_NQR_line_MHz": 2.48}, "O7": {"Vzz_1e21_V_per_m2": 13.5, "asymmetry": 0.34, "isotope": "17O", "quadrupole_coupling_size_MHz": 8.36, "highest_NQR_line_MHz": 2.45}, "O8": {"Vzz_1e21_V_per_m2": 14.5, "asymmetry": 0.29, "isotope": "17O", "quadrupole_coupling_size_MHz": 9.0, "highest_NQR_line_MHz": 2.66}, "O9": {"Vzz_1e21_V_per_m2": 13.6, "asymmetry": 0.32, "isotope": "17O", "quadrupole_coupling_size_MHz": 8.42, "highest_NQR_line_MHz": 2.48}, "O10": {"Vzz_1e21_V_per_m2": 13.7, "asymmetry": 0.77, "isotope": "17O", "quadrupole_coupling_size_MHz": 8.46, "highest_NQR_line_MHz": 2.32}, "O11": {"Vzz_1e21_V_per_m2": 13.6, "asymmetry": 0.79, "isotope": "17O", "quadrupole_coupling_size_MHz": 8.42, "highest_NQR_line_MHz": 2.3}, "O12": {"Vzz_1e21_V_per_m2": 14.0, "asymmetry": 0.41, "isotope": "17O", "quadrupole_coupling_size_MHz": 8.64, "highest_NQR_line_MHz": 2.51}, "O13": {"Vzz_1e21_V_per_m2": 13.9, "asymmetry": 0.29, "isotope": "17O", "quadrupole_coupling_size_MHz": 8.57, "highest_NQR_line_MHz": 2.53}, "O14": {"Vzz_1e21_V_per_m2": 13.4, "asymmetry": 0.42, "isotope": "17O", "quadrupole_coupling_size_MHz": 8.27, "highest_NQR_line_MHz": 2.4}}}, "structure": {"cell": {"a": 7.842, "b": 8.641, "c": 10.551, "alpha": 88.75, "beta": 89.97, "gamma": 74.35}, "sites": [["Tl", "2i", 0.1529, 0.4599, 0.1783], ["Tl", "2i", 0.1811, 0.9406, 0.3188], ["In", "2i", 0.2358, 0.2309, 0.6015], ["In", "2i", 0.2378, 0.7383, 0.9053], ["As", "2i", 0.1269, 0.6691, 0.6017], ["As", "2i", 0.1572, 0.1486, 0.9267], ["As", "2i", 0.4325, 0.3271, 0.8579], ["As", "2i", 0.4496, 0.7974, 0.6323], ["O", "2i", 0.0081, 0.2866, 0.0079], ["O", "2i", 0.0104, 0.7807, 0.4823], ["O", "2i", 0.0756, 0.7776, 0.7339], ["O", "2i", 0.1069, 0.1739, 0.7719], ["O", "2i", 0.1025, 0.485, 0.6176], ["O", "2i", 0.1882, 0.9648, 0.9883], ["O", "2i", 0.2653, 0.4926, 0.8691], ["O", "2i", 0.3306, 0.9734, 0.5717], ["O", "2i", 0.3411, 0.2612, 0.4187], ["O", "2i", 0.3502, 0.6541, 0.5682], ["O", "2i", 0.3642, 0.1858, 0.9537], ["O", "2i", 0.3757, 0.6588, 0.0833], ["O", "2i", 0.4522, 0.7728, 0.7903], ["O", "2i", 0.4571, 0.2544, 0.7107]], "relaxed_in": "r²SCAN", "starting_structure": "a calculated one from the Materials Project"}, "ground_state": {"method": "r²SCAN", "program": "dft", "energy_above_hull_meV_per_atom": 0, "magnetic_order": "none"}, "notes_on_the_results": {"notes": ["By Löwdin's projections, As2's p orbital along the axis of Vzz holds 0.65 electrons, and the two across it 0.66 each on average; As3's p orbital along the axis of Vzz holds 0.66 electrons, and the two across it 0.66 each on average; As4's p orbital along the axis of Vzz holds 0.66 electrons, and the two across it 0.66 each on average. These counts move charge from anions to cations, so they compare only between sites with like neighbours, and to about 0.03 electron. In our tests an imbalance of under 0.2 electron followed the gradient poorly.", "Where the asymmetry is near 1, Vzz's sign and axis say little."]}, "run_times": {"this_property": ["r²SCAN single point with electric field gradients (44 atoms, 60 k-points): 37 s on 16 vCPUs (AMD EPYC).", "r²SCAN single point (44 atoms, 60 k-points): 49 s on 16 vCPUs (AMD EPYC).", "Together these used 23 vCPU-minutes."]}}